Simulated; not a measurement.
{"formula": "WFe3Ni12", "space_group": "P4/mmm", "property": "band gap", "method": {"name": "HSE06, without phonons or spin–orbit coupling", "program": "dft", "known_error": "In our tests HSE06 closed several narrow gaps, of up to 0.3 eV, and an optical one of 0.75 eV. A zero can also be false where the real crystal has a lower symmetry."}, "notes": ["The remaining notes are on the crystal's structure and ground state.", "r²SCAN puts the magnetic metals Cr, Fe and Co too low in energy beside many of their compounds, so one that has been made can seem unstable, most of all where that element is among its competing phases.", "r²SCAN can give a metal moments that are too large, or that the real one lacks, and can choose the wrong order."], "caution": "The crystal's structure or ground state is in some doubt; see the notes after the results.", "values": {"band_gap_eV": 0.0}, "structure": {"cell": {"a": 3.536, "c": 14.149}, "sites": [["W", "1a", 0, 0, 0], ["Fe", "1b", 0, 0, 0.5], ["Fe", "2g", 0, 0, 0.2561], ["Ni", "1c", 0.5, 0.5, 0], ["Ni", "1d", 0.5, 0.5, 0.5], ["Ni", "2h", 0.5, 0.5, 0.252], ["Ni", "4i", 0, 0.5, 0.1276], ["Ni", "4i", 0, 0.5, 0.3766]], "relaxed_in": "r²SCAN", "starting_structure": "a calculated one from the Alexandria database"}, "ground_state": {"method": "r²SCAN", "program": "dft", "energy_above_hull_meV_per_atom": 33, "band_gap_eV": 0.0, "band_gap_with_spin_orbit_eV": 0.0, "magnetic_order": "antiferromagnetic", "kind_of_order_is_decided_in_this_method": false}, "notes_on_the_results": {"notes": ["The remaining notes are on the crystal's structure and ground state.", "The magnetic order is undecided, since the lowest states are too close to rank with confidence."]}, "run_times": {"this_property": ["HSE06 single point with band energies (32 atoms, 36 k-points, bands at 9 k-points, spin-polarised): 5.1 min on 32 vCPUs (Intel Xeon).", "HSE06 single point (32 atoms, 36 k-points, spin-polarised): 4.5 min on 16 vCPUs (Intel Xeon).", "Together these used 3.9 vCPU-hours."]}}